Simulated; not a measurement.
{"formula": "Cu2Al2Te3S", "space_group": "C2", "property": "Pockels effect", "method": {"name": "r²SCAN perturbation theory for χ⁽²⁾, the Raman tensors and the Born charges, and r²SCAN+rVV10 finite displacements for the vibrations at Γ, in a clamped cell at 0 K and at low optical frequency", "program": "The DFT code for χ⁽²⁾, the Raman tensors and the refractive indices for the vibrations, the Born charges and the clamped permittivity for the crystal's structure, with our own scripts for combining those by Veithen, Gonze and Ghosez's formula", "known_error": "In our tests on three crystals whose gaps in r²SCAN are under 1.5 eV, CdSe's r was 0.9 times the measured one, GaAs's 1.4 times, and CuCl's had the wrong sign."}, "notes": ["r is in Voigt's notation, with x along a, y along b and z normal to both. Symmetry gives the entries that aren't listed, and all change sign in the inverted crystal.", "Each largest value is over all polarisations of the light and directions of the field. The field's sense, which isn't given, is the one that makes r positive, and its parts' signs follow that.", "A field E changes the refractive index n by −n³rE/2.", "Copper's filled 3d levels lie too high in r²SCAN, which often makes the gap far too narrow, so the electrons' response may be several times too large.", "The electrons' and the ions' parts are given for the six largest entries only.", "The values leave out spin–orbit coupling.", "The remaining notes are on the crystal's structure and ground state.", "r²SCAN+rVV10 puts Cu's and Ag's filled d levels too high, so such a compound's gap is typically 0.6 to 1.1 eV too narrow, and can close."], "structure": {"cell": {"a": 12.879, "b": 5.823, "c": 5.836, "beta": 116.21}, "sites": [["Cu", "4c", 0.1137, 0, 0.8369], ["Al", "4c", 0.1178, 0.4522, 0.387], ["Te", "2a", 0, 0.7277, 0], ["Te", "4c", 0.2496, 0.7212, 0.7611], ["S", "2b", 0, 0.229, 0.5]], "relaxed_in": "r²SCAN+rVV10", "starting_structure": "a calculated one from the Open Quantum Materials Database"}, "values": {"largest_r_pm_per_V": 2.33, "largest_n3r_pm_per_V": 53.7, "largest_n3r_over_the_permittivity_along_the_field_pm_per_V": 5.39, "of_the_largest_r": {"light_polarised": "at θ = 48° from z and φ = 60° from x", "field": "at θ = 42° from z and φ = 55° from x", "electrons_part_pm_per_V": 1.81, "ions_part_pm_per_V": 0.52, "clamped_permittivity_along_the_field": 9.98, "vibrations_that_give_most": [{"frequency_cm-1": 271, "part_pm_per_V": 0.18, "kinetic_energy": "83% on S and 14% on Cu"}, {"frequency_cm-1": 88, "part_pm_per_V": 0.11, "kinetic_energy": "53% on Te, 34% on Cu and 11% on Al"}]}, "r_pm_per_V": {"r63": -1.37, "r52": -1.29, "r43": -1.25, "r41": -1.23, "r32": -1.05, "r12": 0.85, "r22": -0.71, "r61": 0.36}, "electrons_parts_pm_per_V": {"r63": -1.01, "r52": -1.0, "r43": -0.85, "r41": -1.01, "r32": -0.84, "r12": 0.3}, "ions_parts_pm_per_V": {"r63": -0.36, "r52": -0.28, "r43": -0.4, "r41": -0.22, "r32": -0.21, "r12": 0.55}, "refractive_indices_for_light_polarised": {"along b": 2.84, "at θ = 75° from z and φ = 0° from x": 2.846, "at θ = 15° from z and φ = 180° from x": 2.856}}, "ground_state": {"method": "r²SCAN+rVV10", "program": "dft", "energy_above_hull_meV_per_atom": 33, "magnetic_order": "none"}, "notes_on_the_results": {"notes": ["The electrons' response keeps r²SCAN's own gap, which is about 1.5 eV on its k-mesh, though a mesh can miss the band edges. The cell is clamped, as above its acoustic resonances, so the part that a piezoelectric strain adds is left out.", "The product n³r is largest for about the same light and field as r.", "The ratio of n³r to the clamped permittivity along the field is largest for about the same light and field as r.", "The structure was relaxed with older ones. The vibrations and the Born charges have the older ones too."]}, "run_times": {"this_property": ["r²SCAN+rVV10 finite-difference Γ-point phonons with their ground state (8 atoms, 128 k-points): 2.1 min on 16 vCPUs (AMD EPYC).", "r²SCAN DFPT permittivity and Born charges with their ground state (8 atoms, 128 k-points, further k-points of its own for the field's response): 69 s on 16 vCPUs (AMD EPYC).", "r²SCAN DFPT Raman tensors and χ⁽²⁾ with their ground state (8 atoms, 4×4×4 k-mesh, further k-points of its own for the field's response): 21 min on 16 vCPUs (Intel Xeon).", "Together these used 6.4 vCPU-hours."]}}